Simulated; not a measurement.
{"formula": "RbLa2NbO6", "space_group": "C2/m", "property": "relaxed structure and formation energy", "method": {"name": "r²SCAN", "program": "dft", "known_error": "On oxides and halides in our tests, it missed measured formation enthalpies by 0.07 eV per atom and volumes by 1% on average. Its competing phases and elements may have used any of our builds. Put on one zero, their energies agreed within 0.13 meV per atom in nine of ten, but about one magnetic run in fifty ended in another state."}, "notes": ["A learned potential took the relaxation's first steps, and DFT finished it. No distortion of lower symmetry was looked for, except any that an order of spins or orbitals brings, so the crystal may be unstable against one.", "The hull is built from a list of measured and predicted phases of these elements, in the same method. Most of those were relaxed by a learned potential and then loosely by DFT, which in a few left the potential's cell as it was.", "In our tests the cohesive energies of 22 transition metals missed by 0.4 eV per atom on average, and a compound carries its elements' errors in proportion.", "A label such as La1 counts that element's sites, in the structure's order.", "The formation energy is relative to bcc Rb, double hcp La, bcc Nb and O₂ molecules.", "Our list of phases has no other structure of this formula, so none was compared.", "In a wide-gap oxide of Ti, V, Nb, Ta, Mo or W, the gap in r²SCAN is typically 0 to 15% below the measured edge of absorption, by our tests."], "values": {"formation_energy_eV_per_atom": -3.275, "energy_above_hull_meV_per_atom": 0, "cohesive_energy_eV_per_atom": 6.48, "band_gap_eV": 4.22, "gap_is_direct": false, "least_direct_gap_eV": 4.24, "density_g_per_cm3": 5.66, "volume_Å3_per_atom": 16.2, "magnetic_order": "none", "dimensions_of_bonding": 3, "is_polar": false, "nearest_neighbours_Å": {"Nb–O": 1.83, "La–O": 2.36, "Rb–O": 2.71}, "neighbours": {"Rb": "7 O at 2.71 to 2.98 Å [2 more O at 3.56 Å]", "La1": "8 O at 2.44 to 2.66 Å [LaO₈ cube]", "La2": "7 O at 2.36 to 2.63 Å", "Nb": "5 O (1 at 1.83, 2 at 1.93 and 2 at 2.00 Å) [NbO₅ square pyramid]", "O1": "4 La (2 at 2.36 and 2 at 2.44 Å)", "O2": "1 Nb at 1.83 Å, 1 La at 2.63 Å and 3 Rb (1 at 2.71 and 2 at 2.98 Å)", "O3": "1 Nb at 1.93 Å, 2 La at 2.49 and 2.50 Å and 2 Rb at 2.86 and 2.97 Å", "O4": "1 Nb at 2.00 Å and 3 La (2 at 2.57 and 1 at 2.66 Å)"}, "shortest_distances_of_other_pairs_Å": {"Rb–Rb": 3.19, "La–Nb": 3.49, "Rb–Nb": 3.52, "La–La": 3.73, "Rb–La": 3.76}, "lowest_mixture_of_other_formulas": [{"formula": "La3NbO7", "space_group": "Pnma", "share_of_atoms": 0.733, "formation_energy_eV_per_atom": -3.578, "structure_is_from": "the Materials Project"}, {"formula": "Rb3NbO4", "space_group": "Pnma", "share_of_atoms": 0.267, "formation_energy_eV_per_atom": -2.359, "structure_is_from": "Alexandria"}], "energy_above_that_mixture_meV_per_atom": -22}, "structure": {"cell": {"a": 12.926, "b": 5.825, "c": 8.966, "beta": 106.24}, "sites": [["Rb", "4i", 0.1182, 0, 0.4779], ["La", "4i", 0.1303, 0, 0.9306], ["La", "4i", 0.4125, 0, 0.7957], ["Nb", "4i", 0.3411, 0, 0.2928], ["O", "4g", 0, 0.2518, 0], ["O", "4i", 0.3303, 0, 0.4926], ["O", "8j", 0.0513, 0.2728, 0.7149], ["O", "8j", 0.2364, 0.2305, 0.1694]], "relaxed_in": "r²SCAN", "before_relaxation": {"source": "a guess, made by putting other elements into another crystal's structure, and relaxing or resizing it with learned potentials", "space_group": "C2/m", "cell": {"a": 12.902, "b": 5.815, "c": 8.982, "beta": 106.19}, "sites": [["Rb", "4i", 0.1179, 0, 0.4773], ["La", "4i", 0.1309, 0, 0.9306], ["La", "4i", 0.412, 0, 0.7956], ["Nb", "4i", 0.3409, 0, 0.2921], ["O", "4g", 0, 0.2527, 0], ["O", "4i", 0.3299, 0, 0.4913], ["O", "8j", 0.0514, 0.2726, 0.7161], ["O", "8j", 0.2359, 0.2311, 0.1686]]}}, "notes_on_the_results": {"notes": ["Through its 8 O, La1 shares edges with 8 La and 3 Nb. Through its 7 O, La2 shares edges with 6 La and 1 Nb, and corners with 3 Nb. Through its 5 O, Nb shares edges with 4 La, and corners with 3 La. That count leaves out Rb.", "The relaxed crystal is itself among the listed phases, one built by analogy with a form of KLa₂NbO₆.", "No moments survive from a start with parallel spins.", "The band gap is indirect, from a point near k = (0.64, 0, 0.14) to the zone-boundary point k = (1, 0, 0). At their nearest, the two edges' k-points lie 0.18 Å⁻¹ apart. The least direct gap lies at a point near k = (0.83, 0, 0.17). Here k is in the reciprocal axes of the conventional cell."]}, "run_times": {"relaxation_and_ground_state": ["The learned potential PET-MAD, first guess at the structure, which DFT may not use (20 atoms): 11 s on 4 vCPUs (Intel Xeon).", "r²SCAN single point (20 atoms, 30 k-points, spin-polarised): 19 s on 4 vCPUs (AMD EPYC).", "r²SCAN single point (20 atoms, 147 k-points): 9 s on 16 vCPUs (AMD EPYC).", "r²SCAN relaxation (20 atoms, 30 k-points, 7 steps): 11 s on 16 vCPUs (AMD EPYC).", "r²SCAN single point with band energies, 2 runs (20 atoms, 30 k-points): 9 s (bands at 45 k-points) and 14 s (bands at 79 k-points) on 16 vCPUs (AMD EPYC).", "Together these used 13 vCPU-minutes."]}}